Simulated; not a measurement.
{"formula": "In2NpO6", "space_group": "P4_2/mnm", "property": "electric field gradients and quadrupole couplings", "method": {"name": "r²SCAN+U (U = 1 eV on Np)", "program": "dft", "known_error": "In our tests on 74 crystals, none a known magnet or with a U, 83 quadrupole couplings lay typically 10% from the measured ones, but small ones can be far off, and in four salts with nearly degenerate d orbitals Fe's Mössbauer splittings were mostly 1.6 to 3 times too large."}, "notes": ["The gradients are for atoms at rest. Vzz is the tensor's principal value of largest size. A coupling is the size of eQVzz/h, for the isotope's tabulated quadrupole moment Q (Stone, IAEA, INDC(NDS)-0833, 2021). A site's number counts its element's sites in the structure's order.", "Spin–orbit coupling is left out, which can move the gradients at and beside In and Np. In our tests it moved some heavy elements' by next to nothing, and Bi's in Bi₂Se₃ by over half.", "The gradients are those of the magnetic state, whose order, uneven filling of the orbitals or slight distortion can give a site a gradient or an asymmetry that the structure's symmetry forbids. Where it makes a site's atoms differ, the largest is given. An NQR line leaves out the hyperfine field of that order, which would split it.", "The remaining notes are on the crystal's structure and ground state.", "The ground state's moments on neptunium are the spins alone, without the orbital moments that spin–orbit coupling brings. The real moments on neptunium, and their order, may be quite different, or they may vanish.", "With spin–orbit coupling a gap in r²SCAN+U is usually too narrow, so it needn't be nearer the real one than the gap without.", "r²SCAN+U can choose the wrong magnetic order, or give one to a crystal that really has none."], "caution": "The crystal's structure or ground state is in some doubt; see the notes after the results.", "structure": {"cell": {"a": 4.934, "c": 9.898}, "sites": [["In", "4e", 0, 0, 0.3342], ["Np", "2a", 0, 0, 0], ["O", "4f", 0.297, 0.297, 0], ["O", "8j", 0.307, 0.307, 0.3401]], "relaxed_in": "r²SCAN+U (U = 1 eV on Np)", "starting_structure": "a calculated one from the Alexandria database"}, "values": {"sites": {"In": {"Vzz_1e21_V_per_m2": 4.66, "asymmetry": 0.04, "Vzz_axis": "at right angles to c", "isotope": "115In", "quadrupole_coupling_size_MHz": 86.9, "highest_NQR_line_MHz": 14.5}, "Np": {"Vzz_1e21_V_per_m2": null}, "O1": {"Vzz_1e21_V_per_m2": -5.8, "asymmetry": 0.42, "isotope": "17O", "quadrupole_coupling_size_MHz": 3.59, "highest_NQR_line_MHz": 1.04}, "O2": {"Vzz_1e21_V_per_m2": -5.72, "asymmetry": 0.44, "isotope": "17O", "quadrupole_coupling_size_MHz": 3.54, "highest_NQR_line_MHz": 1.02}}}, "ground_state": {"method": "r²SCAN+U", "program": "dft", "energy_above_hull_meV_per_atom": 7, "magnetic_order": "antiferromagnetic"}, "notes_on_the_results": {"notes": ["In 10²¹ V/m², Vzz comes out as +34.1 (asymmetry 0.04) at Np. That isn't given as a value, since the f shell may be partly filled, and this calculation can't be relied on for which of its orbitals are filled.", "Among the atoms of In, Vzz lies along 2 different directions.", "By Löwdin's projections, In's p orbital along the axis of Vzz holds 0.36 electrons, and the two across it 0.38 each on average. These counts move charge from anions to cations, so they compare only between sites with like neighbours, and to about 0.03 electron. In our tests an imbalance of under 0.2 electron followed the gradient poorly.", "The remaining notes are on the crystal's structure and ground state.", "The electrons with a U may settle in several states, and this is the lowest that a search found in this cell.", "The ground state's band edges weren't searched for again with spin–orbit coupling, so its gap with that may be too wide."]}, "run_times": {"this_property": ["r²SCAN+U single point with electric field gradients (36 atoms, 96 k-points, spin-polarised): 86 s on 16 vCPUs (Intel Xeon).", "r²SCAN+U single point (36 atoms, 96 k-points, spin-polarised): 88 s on 16 vCPUs (Intel Xeon).", "Together these used 46 vCPU-minutes."]}}